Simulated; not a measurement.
{"formula": "In4Te3Se", "space_group": "Pmn2_1", "property": "orbital make-up of the electronic states", "method": {"name": "r²SCAN+rVV10, with Löwdin's projections of the states", "program": "our DFT code", "known_error": "In our tests on 61 crystals, our DFT code and VASP agreed within 0.05 eV on a centre and 1 point on a share nine times in ten, but another choice of orbitals often changes a share by 10 to 60% of itself, and typically moves a centre by 0.1 eV, or by 0.3 for an early metal's d and 0.7 for a metal's p."}, "notes": ["Our DFT code projects the states on free atoms' orbitals, made orthogonal by Löwdin's method, and our own script averages over energy, so counts and shares are approximate.", "A shell's centre is the mean energy of the middle 80% of its filled states, over all its element's atoms, and its marks are the means around their 10% and 90% points. Its count includes its share of the bonds, so a formally empty shell has one too.", "Energies are from the valence-band top, and states are counted down to −17 eV. A shell may have gaps between its marks, so its centre is a mean and needn't be a level. Weight in a distant band can pull a mark far out, and the centre too.", "The shares of the highest filled and the lowest empty state are means over any states that are degenerate with them. Those within 0.3 eV can differ, since a flatter band nearby can outweigh that state.", "The rest of the states lies in shells that aren't named, such as most elements' outer s, or in no orbital, as between the atoms.", "These states are calculated without spin–orbit coupling, which would split In 5p, Se 4p and Te 5p."], "caution": "The crystal's structure or ground state is in some doubt; see the notes after the results.", "values": {"filled_shells": {"In 5s": {"electrons_per_atom": 1.4, "centre_eV": -4.69, "lower_mark_eV": -8.5, "upper_mark_eV": -0.8}, "In 5p": {"electrons_per_atom": 1.4, "centre_eV": null, "lower_mark_eV": null, "upper_mark_eV": -1.4}, "Te 5s": {"electrons_per_atom": 1.7, "centre_eV": -11.35, "lower_mark_eV": -11.9, "upper_mark_eV": -8.1}, "Te 5p": {"electrons_per_atom": 4.3, "centre_eV": -2.77, "lower_mark_eV": -5.5, "upper_mark_eV": -1.1}, "Se 4p": {"electrons_per_atom": 4.5, "centre_eV": -3.17, "lower_mark_eV": -6.1, "upper_mark_eV": -1.4}}, "shares_within_0.3_eV_of_the_valence_band_top_percent": {"Te 5p": 45, "In 5s": 36, "In 5p": 11, "Se 4p": 4, "Te 5s": 2, "the rest": 2}, "shares_within_0.3_eV_of_the_conduction_band_bottom_percent": {"In 5p": 41, "In 5s": 29, "Te 5p": 15, "Te 5s": 5, "Se 4p": 5, "the rest": 5}, "shares_of_the_highest_filled_state_percent": {"Te 5p": 54, "In 5s": 34, "Se 4p": 7, "In 5p": 2, "Te 5s": 1, "the rest": 2}, "shares_of_the_lowest_empty_state_percent": {"In 5p": 44, "In 5s": 29, "Te 5p": 12, "Te 5s": 6, "Se 4p": 4, "the rest": 5}}, "structure": {"cell": {"a": 8.678, "b": 9.759, "c": 6.907}, "sites": [["In", "2a", 0, 0.1079, 0], ["In", "2a", 0, 0.8404, 0.4834], ["In", "4b", 0.1947, 0.3444, 0.4261], ["Te", "2a", 0, 0.8322, 0.8921], ["Te", "4b", 0.2295, 0.2966, 0.8866], ["Se", "2a", 0, 0.0951, 0.3802]], "relaxed_in": "r²SCAN+rVV10", "starting_structure": "a calculated one from the Alexandria database"}, "ground_state": {"method": "r²SCAN+rVV10", "program": "our DFT code", "energy_above_hull_meV_per_atom": 150, "magnetic_order": "none"}, "notes_on_the_results": {"notes": ["Part of In 5p lies far down, among the s bands, which pull its lower mark down to −11.8 eV, and can pull its centre too, which comes out at −4.42 eV, so neither is given as a value.", "The remaining notes are on the crystal's structure and ground state.", "In r²SCAN+rVV10, a gap as narrow as this crystal's is often half the real one, or less."]}, "run_times": {"this_property": ["Our DFT code, r²SCAN+rVV10 single point with density of states (16 atoms, 60 k-points, 336-point k-mesh for the density of states): 2.0 min on 16 vCPUs (AMD EPYC)."]}}